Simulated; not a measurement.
{"formula": "SrTiO3", "space_group": "Imma", "property": "shifts of the vibrations at Γ with pressure", "method": {"name": "harmonic modes at Γ, from force constants by perturbation theory in r²SCAN, in cells with 2% less and more volume, with the shape and atoms relaxed", "program": "The DFT code, with our own scripts for the modes and their slopes", "known_error": "In our tests on 14 insulators without moments, half of 62 measured slopes, all under 10 cm⁻¹ per GPa, were met within 0.4, and nine in ten within 1.1."}, "notes": ["A Grüneisen parameter is −d ln ν/d ln V, and a slope is that times the frequency over the bulk modulus, both at zero pressure and 0 K.", "A line whose frequency is imaginary or zero is given no shift.", "Under 50 cm⁻¹ neither a Grüneisen parameter nor a slope counts as a value, since a small error in the forces can change them much.", "In our tests, two codes' Grüneisen parameters differed by up to 0.15 for lines above 170 cm⁻¹, and mostly by up to 0.4 for those from 90 to 150, and none under 90 was compared. For a line near 90 cm⁻¹ that pressure softens fast, they were −5.9 and −4.4.", "Polar modes are taken at their transverse frequencies.", "A negative frequency is an imaginary one.", "The remaining notes are on the crystal's structure and ground state.", "The gap in r²SCAN is typically 20 to 30% too narrow, by our tests."], "caution": "Some of these results are doubtful; see the notes after them.", "values": {"highest_mode_slope_cm-1_per_GPa": null, "highest_mode_gruneisen_parameter": null, "least_gruneisen_parameter_of_modes_from_50_cm-1": null, "modes": [{"frequency_cm-1": -91, "symmetry": "B3u", "allowed_in": "infrared", "gruneisen_parameter": null, "slope_cm-1_per_GPa": null, "kinetic_energy_and_motion": "O 66%, Ti 31%; stretches Ti–O"}, {"frequency_cm-1": -88, "symmetry": "B2u", "allowed_in": "infrared", "gruneisen_parameter": null, "slope_cm-1_per_GPa": null, "kinetic_energy_and_motion": "O 65%, Ti 32%; stretches Ti–O"}, {"frequency_cm-1": -84, "symmetry": "B1u", "allowed_in": "infrared", "gruneisen_parameter": null, "slope_cm-1_per_GPa": null, "kinetic_energy_and_motion": "O 63%, Ti 35%; stretches Ti–O"}, {"frequency_cm-1": 20, "symmetry": "B2g", "allowed_in": "Raman", "gruneisen_parameter": null, "slope_cm-1_per_GPa": null, "kinetic_energy_and_motion": "O 100%"}, {"frequency_cm-1": 23, "symmetry": "B1g", "allowed_in": "Raman", "gruneisen_parameter": null, "slope_cm-1_per_GPa": null, "kinetic_energy_and_motion": "O 100%"}, {"frequency_cm-1": 84, "symmetry": "Ag", "allowed_in": "Raman", "gruneisen_parameter": null, "slope_cm-1_per_GPa": null, "kinetic_energy_and_motion": "O 99%"}, {"frequency_cm-1": 138, "symmetry": "B2g", "allowed_in": "Raman", "gruneisen_parameter": null, "slope_cm-1_per_GPa": null, "kinetic_energy_and_motion": "Sr 99%"}, {"frequency_cm-1": 139, "symmetry": "B3g", "allowed_in": "Raman", "gruneisen_parameter": null, "slope_cm-1_per_GPa": null, "kinetic_energy_and_motion": "Sr 100%"}, {"frequency_cm-1": 143, "symmetry": "Ag", "allowed_in": "Raman", "gruneisen_parameter": null, "slope_cm-1_per_GPa": null, "kinetic_energy_and_motion": "Sr 99%"}, {"frequency_cm-1": 163, "symmetry": "B3u", "allowed_in": "infrared", "gruneisen_parameter": null, "slope_cm-1_per_GPa": null, "kinetic_energy_and_motion": "Sr 48%, Ti 43%"}, {"frequency_cm-1": 163, "symmetry": "B2u", "allowed_in": "infrared", "gruneisen_parameter": null, "slope_cm-1_per_GPa": null, "kinetic_energy_and_motion": "Sr 49%, Ti 42%"}, {"frequency_cm-1": 166, "symmetry": "B1u", "allowed_in": "infrared", "gruneisen_parameter": null, "slope_cm-1_per_GPa": null, "kinetic_energy_and_motion": "Sr 50%, Ti 39%"}, {"frequency_cm-1": 252, "symmetry": "B3u", "allowed_in": "infrared", "gruneisen_parameter": null, "slope_cm-1_per_GPa": null, "kinetic_energy_and_motion": "O 100%"}, {"frequency_cm-1": 256, "symmetry": "Au", "allowed_in": "neither Raman nor infrared", "gruneisen_parameter": null, "slope_cm-1_per_GPa": null, "kinetic_energy_and_motion": "O 100%"}, {"frequency_cm-1": 264, "symmetry": "B1u", "allowed_in": "infrared", "gruneisen_parameter": null, "slope_cm-1_per_GPa": null, "kinetic_energy_and_motion": "O 100%"}, {"frequency_cm-1": 432, "symmetry": "Au", "allowed_in": "neither Raman nor infrared", "gruneisen_parameter": null, "slope_cm-1_per_GPa": null, "kinetic_energy_and_motion": "Ti 100%"}, {"frequency_cm-1": 433, "symmetry": "B2u", "allowed_in": "infrared", "gruneisen_parameter": null, "slope_cm-1_per_GPa": null, "kinetic_energy_and_motion": "Ti 100%"}, {"frequency_cm-1": 433, "symmetry": "B1u", "allowed_in": "infrared", "gruneisen_parameter": null, "slope_cm-1_per_GPa": null, "kinetic_energy_and_motion": "Ti 100%"}, {"frequency_cm-1": 443, "symmetry": "B2g", "allowed_in": "Raman", "gruneisen_parameter": null, "slope_cm-1_per_GPa": null, "kinetic_energy_and_motion": "O 100%"}, {"frequency_cm-1": 445, "symmetry": "B3g", "allowed_in": "Raman", "gruneisen_parameter": null, "slope_cm-1_per_GPa": null, "kinetic_energy_and_motion": "O 100%"}, {"frequency_cm-1": 447, "symmetry": "Ag", "allowed_in": "Raman", "gruneisen_parameter": null, "slope_cm-1_per_GPa": null, "kinetic_energy_and_motion": "O 100%"}, {"frequency_cm-1": 471, "symmetry": "B1g", "allowed_in": "Raman", "gruneisen_parameter": null, "slope_cm-1_per_GPa": null, "kinetic_energy_and_motion": "O 100%; stretches Ti–O"}, {"frequency_cm-1": 473, "symmetry": "B3g", "allowed_in": "Raman", "gruneisen_parameter": null, "slope_cm-1_per_GPa": null, "kinetic_energy_and_motion": "O 100%; stretches Ti–O"}, {"frequency_cm-1": 530, "symmetry": "B3u", "allowed_in": "infrared", "gruneisen_parameter": null, "slope_cm-1_per_GPa": null, "kinetic_energy_and_motion": "O 100%; stretches Ti–O"}, {"frequency_cm-1": 531, "symmetry": "B2u", "allowed_in": "infrared", "gruneisen_parameter": null, "slope_cm-1_per_GPa": null, "kinetic_energy_and_motion": "O 100%; stretches Ti–O"}, {"frequency_cm-1": 534, "symmetry": "B1u", "allowed_in": "infrared", "gruneisen_parameter": null, "slope_cm-1_per_GPa": null, "kinetic_energy_and_motion": "O 100%; stretches Ti–O"}, {"frequency_cm-1": 835, "symmetry": "B3g", "allowed_in": "Raman", "gruneisen_parameter": null, "slope_cm-1_per_GPa": null, "kinetic_energy_and_motion": "O 100%; stretches Ti–O"}], "bulk_modulus_GPa": 187, "percent_change_of_axes_for_1_percent_of_volume": {"a": 0.34, "b": 0.36, "c": 0.3}}, "measured": ["The measured highest infrared-active phonon that isn't an LO mode is 546 cm⁻¹, at room temperature, by infrared reflectivity, on a bulk crystal, for the crystal whose published structure has space group Pm-3m (Xu et al., Nature Communications, 2024).", "A measured frequency includes anharmonicity, which a harmonic one leaves out, and a mode that the measurement doesn't see can lie higher.", "Measured on SrTiO3 (tausonite, Pm-3m): bulk modulus 176 GPa (powder, isothermal, static compression).", "Measured on SrTiO3 (Pm-3m): bulk modulus 179 GPa.", "Measured on SrTiO3 (Pm-3m): bulk modulus 174 GPa."], "structure": {"cell": {"a": 5.522, "b": 7.805, "c": 5.53}, "sites": [["Sr", "4e", 0, 0.25, 0.5003], ["Ti", "4a", 0, 0, 0], ["O", "4e", 0, 0.25, 0.0228], ["O", "8g", 0.25, 0.5115, 0.25]], "relaxed_in": "r²SCAN", "starting_structure": "a calculated one from the Open Quantum Materials Database"}, "ground_state": {"method": "r²SCAN", "program": "dft", "energy_above_hull_meV_per_atom": 0, "magnetic_order": "none"}, "notes_on_the_results": {"notes": ["The line at 20 cm⁻¹ moves too unevenly on the two sides to have a single slope. Squeezing and stretching give Grüneisen parameters of 2.97 and 15.13. Any other figure for such a line is the mean of the two sides', and counts as no value.", "An imaginary frequency means that in r²SCAN the crystal would distort along that vibration. Moving the atoms along the vibration at 91i cm⁻¹ would lower the space group to Ima2.", "No shift counts as a value, since the structure is unstable as calculated.", "Its harmonic spectrum, by frozen waves, has a mode of 89i cm⁻¹ at Γ, so the crystal may distort at 0 K, and all of this is for the undistorted structure.", "The remaining notes are on the crystal's structure and ground state.", "The crystal's relaxation began in space group Pnma with 20 atoms in the primitive cell, and ended within 0.03 Å of the higher symmetry of space group Imma."]}, "run_times": {"this_property": ["r²SCAN relaxation in a fixed cell, 6 runs (10 atoms, 300 k-points): from 5 s (1 step) to 9 s (4 steps) on 16 vCPUs (AMD EPYC), summing to 42 s.", "r²SCAN DFPT Γ-point phonons with their ground state, 3 runs (10 atoms, 5×5×5 k-mesh): 14 to 18 s each on 16 vCPUs (AMD EPYC), summing to 47 s.", "Together these used 24 vCPU-minutes."]}}